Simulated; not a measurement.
{"series": "The ions of MO2Me, in the gas", "what_changes": "the central atom, M", "about": "These values are gathered from the members' own records, and the series may have further members that aren't given here. A pair of members is compared in the methods that have both. The methods disagree on it if two put it in opposite orders, each by more than any stated margin, and it's otherwise too close to tell if one is within that margin. Signs are counted likewise. A percentage is null where the mean size is within the margin. Agreement between methods doesn't show that they're right.", "quantities": [{"quantity": "the vertical ionisation energy, in eV", "methods_and_checks": ["Single points in PySCF, in a triple-zeta basis with diffuse functions (quadruple zeta for CCSD(T)), on ωB97X-D3(BJ) structures, with a shared spin–orbit shift and, unless the value is vertical, zero-point energy. A member may never have been made. The check that follows covers only the members that are marked as within it. On 24 measured vertical ionisation energies of transition metals' compounds (d⁰ and d¹⁰ halides and oxides, metallocenes and two carbonyls), ωB97M-V is off by a mean of 0.22 eV (2.3%), which passes the limit of 5% that was set beforehand, as do its trends."], "members": [{"member": "MoO2Me", "ωB97M-V": 8.91, "PBE0-D3(BJ)": 8.88, "r²SCAN-D4": 8.74, "B2GP-PLYP-D3(BJ)": 8.5, "CCSD(T)": 8.69}, {"member": "WO2Me", "ωB97M-V": 9.21, "PBE0-D3(BJ)": 9.16, "r²SCAN-D4": 9.12, "B2GP-PLYP-D3(BJ)": 8.88, "CCSD(T)": 8.98}, {"member": "ReO2Me", "note": "It's within the check.", "ωB97M-V": 9.35, "PBE0-D3(BJ)": 9.15, "r²SCAN-D4": 9.0, "B2GP-PLYP-D3(BJ)": 9.28, "CCSD(T)": 9.19}], "agreement": {"margin": 0.05, "all methods": {"on_each_member's_sign": {"agree": 3, "disagree": 0}, "on_each_pair's_order": {"agree": 2, "disagree": 1}}, "PBE0-D3(BJ) against ωB97M-V": {"on_each_member's_sign": {"agree": 3, "disagree": 0}, "on_each_pair's_order": {"agree": 2, "disagree": 0, "too_close_to_tell": 1}, "mean_difference": -0.0933, "mean_absolute_difference_as_percent_of_the_mean_size": 1.0, "mean_absolute_difference_in_changes_between_members_as_percent_of_their_mean_size": 38.6}, "r²SCAN-D4 against ωB97M-V": {"on_each_member's_sign": {"agree": 3, "disagree": 0}, "on_each_pair's_order": {"agree": 2, "disagree": 1}, "mean_difference": -0.203, "mean_absolute_difference_as_percent_of_the_mean_size": 2.2, "mean_absolute_difference_in_changes_between_members_as_percent_of_their_mean_size": 59.1}, "B2GP-PLYP-D3(BJ) against ωB97M-V": {"on_each_member's_sign": {"agree": 3, "disagree": 0}, "on_each_pair's_order": {"agree": 3, "disagree": 0}, "mean_difference": -0.27, "mean_absolute_difference_as_percent_of_the_mean_size": 2.9, "mean_absolute_difference_in_changes_between_members_as_percent_of_their_mean_size": 77.3}, "CCSD(T) against ωB97M-V": {"on_each_member's_sign": {"agree": 3, "disagree": 0}, "on_each_pair's_order": {"agree": 3, "disagree": 0}, "mean_difference": -0.203, "mean_absolute_difference_as_percent_of_the_mean_size": 2.2, "mean_absolute_difference_in_changes_between_members_as_percent_of_their_mean_size": 15.9}}}, {"quantity": "the adiabatic ionisation energy, in eV", "methods_and_checks": ["Single points in PySCF, in a triple-zeta basis with diffuse functions (quadruple zeta for CCSD(T)), on ωB97X-D3(BJ) structures, with a shared spin–orbit shift and, unless the value is vertical, zero-point energy. A member may never have been made. Each ion has the lowest form that any start reached. Other isomers weren't searched for, and may lie lower. The check that follows covers only the members that are marked as within it. On 23 measured adiabatic ionisation energies of transition metals' compounds (small oxides, carbonyls, Cp compounds and three monofluorides), ωB97M-V is off by a mean of 0.22 eV (2.9%), which passes the limit of 5% that was set beforehand, as do its trends."], "members": [{"member": "MoO2Me", "ωB97M-V": 8.64, "PBE0-D3(BJ)": 8.59, "r²SCAN-D4": 8.52, "B2GP-PLYP-D3(BJ)": 8.3, "CCSD(T)": 8.47}, {"member": "WO2Me", "ωB97M-V": 8.72, "PBE0-D3(BJ)": 8.61, "r²SCAN-D4": 8.58, "B2GP-PLYP-D3(BJ)": 8.39, "CCSD(T)": 8.51}, {"member": "ReO2Me", "ωB97M-V": 9.07, "PBE0-D3(BJ)": 8.84, "r²SCAN-D4": 8.7, "B2GP-PLYP-D3(BJ)": 8.76, "CCSD(T)": 8.94}], "agreement": {"margin": 0.05, "all methods": {"on_each_member's_sign": {"agree": 3, "disagree": 0}, "on_each_pair's_order": {"agree": 2, "disagree": 0, "too_close_to_tell": 1}}, "PBE0-D3(BJ) against ωB97M-V": {"on_each_member's_sign": {"agree": 3, "disagree": 0}, "on_each_pair's_order": {"agree": 2, "disagree": 0, "too_close_to_tell": 1}, "mean_difference": -0.13, "mean_absolute_difference_as_percent_of_the_mean_size": 1.5, "mean_absolute_difference_in_changes_between_members_as_percent_of_their_mean_size": 41.9}, "r²SCAN-D4 against ωB97M-V": {"on_each_member's_sign": {"agree": 3, "disagree": 0}, "on_each_pair's_order": {"agree": 3, "disagree": 0}, "mean_difference": -0.21, "mean_absolute_difference_as_percent_of_the_mean_size": 2.4, "mean_absolute_difference_in_changes_between_members_as_percent_of_their_mean_size": 58.1}, "B2GP-PLYP-D3(BJ) against ωB97M-V": {"on_each_member's_sign": {"agree": 3, "disagree": 0}, "on_each_pair's_order": {"agree": 3, "disagree": 0}, "mean_difference": -0.327, "mean_absolute_difference_as_percent_of_the_mean_size": 3.7, "mean_absolute_difference_in_changes_between_members_as_percent_of_their_mean_size": 7.0}, "CCSD(T) against ωB97M-V": {"on_each_member's_sign": {"agree": 3, "disagree": 0}, "on_each_pair's_order": {"agree": 2, "disagree": 0, "too_close_to_tell": 1}, "mean_difference": -0.17, "mean_absolute_difference_as_percent_of_the_mean_size": 1.9, "mean_absolute_difference_in_changes_between_members_as_percent_of_their_mean_size": 18.6}}}, {"quantity": "the adiabatic electron affinity, in eV", "methods_and_checks": ["Single points in PySCF, in a triple-zeta basis with diffuse functions (quadruple zeta for CCSD(T)), on ωB97X-D3(BJ) structures, with a shared spin–orbit shift and, unless the value is vertical, zero-point energy. A member may never have been made. Each ion has the lowest form that any start reached. Other isomers weren't searched for, and may lie lower. The check that follows covers only the members that are marked as within it. On 36 measured adiabatic electron affinities of transition metals' compounds (mostly oxides and carbonyls, with only two halides), ωB97M-V is off by a mean of 0.20 eV (9.8%), which passes the limit of 12% that was set beforehand, as do its trends."], "members": [{"member": "MoO2Me", "note": "The singlet of MoO2Me⁻ lies too close to its triplet to be sure of its spin.", "ωB97M-V": 1.99, "PBE0-D3(BJ)": 1.88, "r²SCAN-D4": 1.73, "B2GP-PLYP-D3(BJ)": 1.7, "CCSD(T)": 1.88}, {"member": "WO2Me", "ωB97M-V": 1.99, "PBE0-D3(BJ)": 1.79, "r²SCAN-D4": 1.7, "B2GP-PLYP-D3(BJ)": 1.86, "CCSD(T)": 2.0}, {"member": "ReO2Me", "ωB97M-V": 2.17, "PBE0-D3(BJ)": 2.08, "r²SCAN-D4": 1.99, "B2GP-PLYP-D3(BJ)": 1.97, "CCSD(T)": 2.09}], "agreement": {"margin": 0.05, "all methods": {"on_each_member's_sign": {"agree": 3, "disagree": 0}, "on_each_pair's_order": {"agree": 2, "disagree": 1}}, "PBE0-D3(BJ) against ωB97M-V": {"on_each_member's_sign": {"agree": 3, "disagree": 0}, "on_each_pair's_order": {"agree": 2, "disagree": 0, "too_close_to_tell": 1}, "mean_difference": -0.133, "mean_absolute_difference_as_percent_of_the_mean_size": 6.5, "mean_absolute_difference_in_changes_between_members_as_percent_of_their_mean_size": 61.1}, "r²SCAN-D4 against ωB97M-V": {"on_each_member's_sign": {"agree": 3, "disagree": 0}, "on_each_pair's_order": {"agree": 2, "disagree": 0, "too_close_to_tell": 1}, "mean_difference": -0.243, "mean_absolute_difference_as_percent_of_the_mean_size": 11.9, "mean_absolute_difference_in_changes_between_members_as_percent_of_their_mean_size": 61.1}, "B2GP-PLYP-D3(BJ) against ωB97M-V": {"on_each_member's_sign": {"agree": 3, "disagree": 0}, "on_each_pair's_order": {"agree": 2, "disagree": 0, "too_close_to_tell": 1}, "mean_difference": -0.207, "mean_absolute_difference_as_percent_of_the_mean_size": 10.1, "mean_absolute_difference_in_changes_between_members_as_percent_of_their_mean_size": 88.9}, "CCSD(T) against ωB97M-V": {"on_each_member's_sign": {"agree": 3, "disagree": 0}, "on_each_pair's_order": {"agree": 2, "disagree": 0, "too_close_to_tell": 1}, "mean_difference": -0.06, "mean_absolute_difference_as_percent_of_the_mean_size": 3.3, "mean_absolute_difference_in_changes_between_members_as_percent_of_their_mean_size": 66.7}}}, {"quantity": "the peak of the total cross section for ionisation by electrons, in Å²", "methods_and_checks": ["The binary-encounter-Bethe (BEB) model, on PySCF's Hartree–Fock orbitals with its threshold moved to DFT's ionisation energy, or on G₀W₀'s levels from ωB97X-D3(BJ). Both have core potentials beyond Ne. On 1 measured peak cross section of a transition metal's compound, BEB on Hartree–Fock's levels is off by 0.30 Å² (2.0%), but that is too few to judge."], "members": [{"member": "MoO2Me", "BEB on Hartree–Fock's levels": 9.5, "BEB on G₀W₀'s levels": 11.2}, {"member": "WO2Me", "BEB on Hartree–Fock's levels": 9.45, "BEB on G₀W₀'s levels": 11.1}, {"member": "ReO2Me", "BEB on Hartree–Fock's levels": 9.63, "BEB on G₀W₀'s levels": 11.2}], "agreement": {"BEB on G₀W₀'s levels against BEB on Hartree–Fock's levels": {"on_each_member's_sign": {"agree": 3, "disagree": 0}, "on_each_pair's_order": {"agree": 2, "disagree": 0, "too_close_to_tell": 1}, "mean_difference": 1.64, "mean_absolute_difference_as_percent_of_the_mean_size": 17.2, "mean_absolute_difference_in_changes_between_members_as_percent_of_their_mean_size": 72.2}}}, {"quantity": "the mean static electronic polarisability, in Å³", "methods_and_checks": ["ωB97M-V without its VV10 term, in PySCF, with all electrons in x2c-TZVPPall and diffuse functions. The polarisability is the electronic part alone, from the dipole in small static fields. The check that follows covers only the members that are marked as within it. On 16 measured polarisabilities (of hydrides, halides, three metallocenes and OsO4), ωB97M-V is off by a mean of 0.31 Å³ (3.6%), which passes the limit of 6% that was set beforehand, as do its trends."], "members": [{"member": "MoO2Me", "ωB97M-V": 8.95}, {"member": "WO2Me", "ωB97M-V": 8.78}, {"member": "ReO2Me", "ωB97M-V": 8.66}]}]}